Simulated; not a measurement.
{"material": "amorphous InGaZnO₄", "defect": "Zn in place of Ga", "method": "These results are calculated by density functional theory, in the hybrid HSE06 unless a key names another functional. The film is modelled by 6 periodic cells, with no surface, which were chosen from 8 for a low energy and a wide gap. First the learned potential PET-MAD-S 1.6 quenched them from the melt at about 60 K/ps, with springs to keep hot anions from pairing. r²SCAN then aged each by keeping whichever of over 100 local disturbances lowered it, and r²SCAN+rVV10 relaxed it to zero stress. Plain r²SCAN then relaxed its atoms once more. Each site is a random Ga atom of a cell. The film only relaxes about the defect, and isn't melted or annealed with it, so an impurity that was there during growth may be bonded otherwise. Our plane-wave PAW DFT code relaxed each charge at fixed volume and spin, first in r²SCAN (500 eV) from distorted starts and from the neighbouring charges' structures, and then in HSE06 (450 eV) from the best of those, at the k-point (¼, ¼, ¼), with Γ too for the band edges. Spin–orbit coupling and zero-point motion are left out. Charged cells have Kumagai and Oba's correction, and vertical levels that of Gake et al., both in our own code, with the film's dielectric constants from perturbation theory in r²SCAN, at Γ in one to three of its cells.", "known_error": "In our tests, mostly on vacancies, H and main-group guests in oxides and nitrides, a site's thermodynamic level in HSE06 moved by 0.05 eV in VASP at the same structures (root mean square), by 0.2 in a cell four times as large, and by 0.2 with 60% more starts, which moved a mean of six sites by 0.1. Most hardly moved, and a few by 1 eV or more. Those starts moved HSE06's vertical levels by 0.4 eV, and formation energies in both HSE06 and r²SCAN by 0.2, apart from two sites in Si₃N₄. Where we compared them, HSE06's gaps of such cells lay from about 1.5 eV under measured ones (SiO₂ and AlN) to about 1 over (Nb₂O₅), so whether a level near an edge is in a real film's gap isn't settled.", "check_against_measurements": "In HSE06, eleven vertical levels in amorphous oxides were 0.9 eV from measured absorption, photoemission and detrapping energies (root mean square), which misses our bar of 0.6, though an absorption also has the attraction that these leave out. The error in a change was 1.2 eV, against 2.1 for predicting none. HSE06's thermodynamic levels in two silicate glasses failed against redox potentials in melts: under 80% of pairs were in order, and changes were worse than predicting none. A melt compensates each charge and these cells don't, and the errors follow the defect's charge, by about 1 eV for each unit.", "definitions": "A level is the Fermi level at which two relaxed charges are equal in energy, whatever barrier lies between them. A vertical level keeps the atoms of its first charge, and has no attraction between electron and hole. Each method's edges are its own highest filled and lowest empty levels of the same cell with nothing added. They can be tail states, and they and the film's own traps can lie on the miscoordinated atoms that a fast quench leaves. U is the level at which a charge gains an electron less that at which it loses one. It is given only at sites where every carrier is on or beside the defect, and the spin on the Zn changes in both steps with no bond between anions made or broken, so its mean needn't be the difference of the mean levels. A carrier counts as spread if under about half of it lies in a sphere of 15 atoms' volume. So small a cell can't hold a shallow, hydrogen-like state. A state with no unpaired electron is spin-restricted. Each method has its own state of each charge, which is the lowest that it found, except that one with a spread carrier has to be 0.7 eV lower to count, and one with a carrier trapped elsewhere 0.5 eV. Charges that weren't tried can be lower, as the film itself can trap further carriers. A bond is any contact within 0.45 Å of the covalent radii's sum that no third atom bridges at over 80°. Formation energies have the Fermi level at the method's own valence edge, and exchange atoms with hcp Zn and α-Ga. They leave out what the glass itself gained, where undoing the defect shows a gain. If the Zn held all the change, its formal valence would be the charge plus 3. An atom's spin or share is that in its Voronoi cell.", "charges_tried": ["0", "−1"], "site": "6 of 6", "place_angstrom": [5.51, 4.21, 3.62], "bonds_of_the_Ga_that_was_there_in_r2scan": "O at 1.81, O at 1.84, O at 1.84, O at 1.91 Å", "the_host_cells_atoms_by_number_of_bonds_in_r2scan": {"Ga": {"4": 10, "5": 4, "6": 1}, "In": {"5": 8, "6": 7}, "O": {"3": 29, "4": 31}, "Zn": {"3": 1, "4": 10, "5": 4}}, "structure_before_relaxing_made_from_the_r2scan_host": {"lattice_angstrom": [[10.852, 0.009, 0.116], [0.005, 11.096, 0.023], [0.115, 0.02, 10.898]], "positions_angstrom": {"Ga1": [1.98, 8.16, 0.97], "Ga2": [10.78, 1.68, 2.45], "Ga3": [3.16, 4.22, 8.77], "Ga4": [2.85, 0.72, 4.8], "Ga5": [7.01, 8.14, 6.9], "Ga6": [9.15, 3.21, 10.74], "Ga7": [-0.01, 5.17, 2.72], "Ga8": [3.76, 7.09, 9.47], "Ga9": [5.55, 5.18, 7.57], "Ga10": [4.86, 7.73, 2.02], "Ga11": [4.9, 6.99, 5.09], "Ga12": [1.64, 10.48, 9.37], "Ga13": [3.97, 1.52, 7.95], "Ga14": [0.06, 2.41, 5.04], "In15": [0.74, 5.44, 10.12], "In16": [9.33, 0.13, 10.84], "In17": [3.83, 9.48, 6.91], "In18": [6.89, 8.58, 10.39], "In19": [1.81, 6.89, 6.87], "In20": [9.7, 8.4, 8.48], "In21": [9.42, 7.43, 0.89], "In22": [0.25, 2.29, 8.01], "In23": [10.63, 9.72, 3.07], "In24": [7.03, 9.74, 2.78], "In25": [8.84, 0.07, 5.67], "In26": [7.78, 1.88, 2.81], "In27": [2.65, 11.22, 1.82], "In28": [6.36, 1.34, 10.68], "In29": [6.59, 5.05, 0.94], "O30": [7.24, 0.03, 4.24], "O31": [2.4, 2.44, 8.46], "O32": [6.36, 2.83, 1.26], "O33": [9.89, 6.07, 4.13], "O34": [5.69, 9.21, 1.35], "O35": [6.45, 10.56, 9.72], "O36": [4.61, 5.48, 9.2], "O37": [4.25, 0.77, 0.54], "O38": [7.52, 0.29, 1.38], "O39": [4.84, 8.38, 10.06], "O40": [3.23, 7.75, 5.34], "O41": [2.32, 6.85, 10.66], "O42": [8.4, 1.73, 9.76], "O43": [2.53, 4.11, 10.57], "O44": [-0.14, 0.96, 6.41], "O45": [4.26, 1.05, 6.19], "O46": [8.71, 8.5, 2.8], "O47": [10.74, 3.49, 9.83], "O48": [7.59, 7.55, 8.59], "O49": [2.96, 8.03, 8.11], "O50": [9.97, 6.67, 9.68], "O51": [7.92, 4.44, 10.33], "O52": [2.38, 10.36, 5.8], "O53": [7.41, 1.24, 6.77], "O54": [4.79, 6.08, 1.21], "O55": [9.07, 9.21, 10.45], "O56": [1.63, 5.49, 5.31], "O57": [1.62, 2.02, 1.53], "O58": [10.26, 9.62, 5.09], "O59": [10.41, 0.04, 1.59], "O60": [4.02, 0.57, 3.37], "O61": [1.85, 5.41, 2.53], "O62": [0.33, 8.14, 1.71], "O63": [2.05, 2.44, 4.96], "O64": [2.31, 9.88, 11.06], "O65": [9.35, 2.55, 1.52], "O66": [4.03, 3.65, 2.54], "O67": [5.84, 9.59, 6.77], "O68": [3.09, 8.12, 2.42], "O69": [3.36, 10.88, 8.65], "O70": [6.24, 2.58, 4.07], "O71": [5.53, 6.85, 6.8], "O72": [7.85, 7.39, 5.49], "O73": [10.42, 3.55, 6.54], "O74": [10.58, 7.14, 6.85], "O75": [5.79, 7.75, 3.66], "O76": [4.19, 3.95, 7.16], "O77": [1.3, 11.23, 3.43], "O78": [8.48, 9.68, 7.24], "O79": [10.24, 5.44, 1.14], "O80": [9.61, 1.44, 4.08], "O81": [7.25, 4.56, 7.67], "O82": [7.41, 6.98, 0.69], "O83": [0.5, 0.83, 9.68], "O84": [4.46, 5.23, 4.71], "O85": [0.61, 9.52, 8.22], "O86": [7.01, 5.08, 3.0], "O87": [1.76, 5.32, 8.25], "O88": [5.48, 2.07, 8.86], "O89": [0.21, 3.41, 3.37], "Zn90": [6.93, 10.81, 7.91], "Zn91": [4.45, 10.25, 10.31], "Zn92": [3.23, 5.01, 1.14], "Zn93": [7.74, 6.73, 3.68], "Zn94": [10.51, 5.32, 5.87], "Zn95": [1.59, 2.38, 10.54], "Zn96": [7.19, 2.69, 8.01], "Zn97": [9.67, 7.8, 5.23], "Zn98": [2.2, 3.36, 3.05], "Zn99": [2.99, 4.13, 5.66], "Zn100": [5.96, 1.13, 5.34], "Zn101": [0.63, 10.22, 6.4], "Zn102": [4.82, 1.91, 2.2], "Zn103": [8.26, 5.74, 8.96], "Zn104": [2.43, 6.71, 3.83], "Zn105": [5.51, 4.21, 3.62]}}, "gap_in_hse06_ev": 2.77, "gap_in_r2scan_ev": 1.54, "levels": [{"charges": "0/−1", "above_valence_edge_in_hse06_ev": 0.79, "below_conduction_edge_in_hse06_ev": 1.98, "above_valence_edge_in_r2scan_ev": 0.25, "notes_on_hse06": ["Here the spin changes on the atoms beside the Zn, and hardly on the Zn itself."]}], "vertical_levels": [{"from_charge": "0", "to_charge": "−1", "above_valence_edge_in_hse06_ev": 2.28, "below_conduction_edge_in_hse06_ev": 0.49}, {"from_charge": "−1", "to_charge": "0", "above_valence_edge_in_hse06_ev": 0.07, "below_conduction_edge_in_hse06_ev": 2.7}], "states_in_hse06": [{"charge": "0", "unpaired_electrons": 1, "carriers": "on or beside the defect", "lowest_of_the_charges_tried_at_fermi_levels": "below 0.79 eV", "formation_energy_in_r2scan_ev": 2.88, "bonds_of_the_added_Zn": "O at 1.87, O at 1.87, O at 1.89 Å", "atoms_with_most_spin": [{"atom": "O66", "spin": 0.83, "from_the_added_atom_angstrom": 2.8, "bonds": "Zn at 1.92, Zn at 1.95, Zn at 2.19 Å"}], "other_minima": [{"uncorrected_energy_over_this_in_hse06_ev": 0.09, "unpaired_electrons": 1}], "unpaired_electrons_tried_in_either_method": [1], "starts": {"HSE06": 3, "r²SCAN": 9}, "largest_force_ev_per_angstrom": 0.051, "relaxed_positions_of_atoms_that_moved_over_0.15_angstrom": {"In29": [6.63, 5.04, 1.11], "O33": [10.01, 6.17, 4.17], "O66": [3.89, 3.7, 2.51], "O70": [6.37, 2.5, 4.13], "O84": [4.44, 5.15, 4.54], "O86": [7.43, 5.1, 3.02], "Zn92": [3.16, 5.17, 1.07], "Zn93": [7.85, 6.85, 3.66], "Zn102": [5.02, 2.12, 2.65], "Zn105": [6.08, 4.37, 4.09]}}, {"charge": "−1", "unpaired_electrons": 0, "lowest_of_the_charges_tried_at_fermi_levels": "above 0.79 eV", "formation_energy_in_r2scan_ev": 3.13, "correction_included_in_hse06_ev": 0.16, "bonds_of_the_added_Zn": "O at 1.91, O at 1.94, O at 1.96, O at 2.06 Å", "unpaired_electrons_tried_in_either_method": [0], "starts": {"HSE06": 2, "r²SCAN": 6}, "largest_force_ev_per_angstrom": 0.021, "relaxed_positions_of_atoms_that_moved_over_0.15_angstrom": {"O30": [7.23, -0.11, 4.33], "O70": [6.21, 2.46, 3.98], "O84": [4.26, 5.39, 4.54], "O86": [7.18, 5.03, 3.01], "Zn102": [4.88, 1.93, 2.35], "Zn104": [2.54, 6.56, 3.82]}}]}